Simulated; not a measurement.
{"formula": "NiPdPt2", "space_group": "R-3m", "property": "orbital make-up of the electronic states", "method": {"name": "r²SCAN, with Löwdin's projections of the states", "program": "our DFT code", "known_error": "In our tests on 61 crystals, our DFT code and VASP agreed within 0.05 eV on a centre and 1 point on a share nine times in ten, but another choice of orbitals often changes a share by 10 to 60% of itself, and typically moves a centre by 0.1 eV, or by 0.3 for an early metal's d and 0.7 for a metal's p."}, "notes": ["Our DFT code projects the states on free atoms' orbitals, made orthogonal by Löwdin's method, and our own script averages over energy, so counts and shares are approximate.", "A shell's centre is the mean energy of the middle 80% of its filled states, over all its element's atoms, and its marks are the means around their 10% and 90% points. Its count includes its share of the bonds, so a formally empty shell has one too.", "Energies are from the Fermi level, and states are counted down to −12 eV. A shell may have gaps between its marks, so its centre is a mean and needn't be a level. Weight in a distant band can pull a mark far out, and the centre too.", "Densities of states are of both spins, and are converged to about 5%, except beside narrow peaks and in dips. Those at the Fermi level are averaged over about 0.1 eV, so beside a steep edge they take in its tail.", "The rest of the states lies in shells that aren't named, such as most elements' outer s, or in no orbital, as between the atoms. Most metals' empty p shells aren't projected on, so their neighbours' counts and shares take in part of that weight.", "These states are calculated without spin–orbit coupling, which would split Pt 5d.", "The remaining notes are on the crystal's structure and ground state.", "r²SCAN can give a metal moments that are too large, or that the real one lacks, and can choose the wrong order."], "values": {"filled_shells": {"Ni 3d": {"electrons_per_atom": 8.6, "centre_eV": -2.32, "lower_mark_eV": -4.6, "upper_mark_eV": -0.8}, "Pd 4d": {"electrons_per_atom": 9.3, "centre_eV": -2.48, "lower_mark_eV": -4.9, "upper_mark_eV": -0.5}, "Pt 5d": {"electrons_per_atom": 9.0, "centre_eV": -3.52, "lower_mark_eV": -5.9, "upper_mark_eV": -0.9}}, "states_at_the_fermi_level_per_eV_per_atom": 0.58, "mean_states_per_eV_per_atom_in_ranges_from_the_fermi_level": {"−1.5 to 0 eV": 1.52, "−0.3 to 0 eV": 1.02, "0 to 0.3 eV": 0.53, "0 to 1.5 eV": 0.56}, "shares_at_the_fermi_level_percent": {"Pt 5d": 48, "Pd 4d": 27, "Ni 3d": 13, "the rest": 12}, "states_at_the_fermi_level_per_eV_per_atom_of_its_element": {"Ni 3d": 0.31, "Pd 4d": 0.63, "Pt 5d": 0.55}}, "structure": {"cell": {"a": 2.737, "c": 26.43}, "sites": [["Ni", "3a", 0, 0, 0], ["Pd", "3b", 0, 0, 0.5], ["Pt", "6c", 0, 0, 0.2556]], "relaxed_in": "r²SCAN", "starting_structure": "a calculated one from the Alexandria database"}, "ground_state": {"method": "r²SCAN", "program": "our DFT code", "energy_above_hull_meV_per_atom": 0, "magnetic_order": "ferromagnetic"}, "notes_on_the_results": {"notes": ["Within 1.5 eV of the Fermi level the density of states, per eV and atom and averaged over about 0.1 eV, is highest (1.89) at the lower end of that range. Within 1.5 eV of the Fermi level it is lowest (0.28) at the upper end of that range."]}, "run_times": {"this_property": ["Our DFT code, r²SCAN single point with density of states (4 atoms, 15×15×15 k-mesh, 28×28×28 k-mesh for the density of states, spin-polarised): 64 s on 16 vCPUs (AMD EPYC)."]}}